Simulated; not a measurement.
{"formula": "TmBi2O4I", "space_group": "P4/mmm", "property": "lattice thermal conductivity", "of": {"temperature_K": 300}, "method": {"name": "the phonons' Boltzmann equation with three-phonon, four-phonon and isotope scattering, and wave-like tunnelling between branches, on forces from r²SCAN", "program": "Our DFT code, phono3py 4.13 and FourPhonon 1.3, with our own scripts for the force constants", "known_error": "In our test of r²SCAN near 300 K on 44 crystals that are bonded in three dimensions, it lay typically 13% above single crystals' measured values and 50% above polycrystals', and one in ten was off by a factor of 2."}, "notes": ["The conductivity is a mean over directions, for the perfect lattice as it is at 0 K, whether or not that survives to this temperature.", "The force constants were fitted to the forces in 90 randomly displaced supercells, with Born charges found by perturbation theory in our DFT code with r²SCAN.", "The strongest bonds set the cubic forces' share, which says little of a loosely held atom.", "The carriers' medians are weighted by the heat that each mode carries, and that of the free path needn't be the product of the other two. These medians follow whichever modes still carry the heat, so more scattering can raise them.", "The carriers' speed along a direction is only its part that way, and the figures that name no direction are of the mean.", "Branches are counted from the lowest at each wavevector.", "The phonons' mesh has 1,125 wavevectors, and a listed mode's share of the heat is that of all its equivalent wavevectors together. The modes nearest Γ also stand for the longer waves that the mesh misses, so their shares, and those of the lowest frequencies, depend on the mesh.", "Tunnelling between branches is in the conductivity, and is left out of the shares of the heat and of the medians.", "The 4f levels of Tm, which scatter phonons and hold heat in a real crystal, are left out.", "Wavevectors q are in the reciprocal axes of the conventional cell.", "The vibrations are calculated without spin–orbit coupling, which can shift them with such heavy atoms.", "Our tests of these vibrations against measurement had no crystal with a partly filled 4f shell in the core.", "The remaining notes are on the crystal's structure and ground state.", "Tm is calculated as trivalent, with its 4f electrons held in the core, so their moment and levels are left out. Its PAW file is pslibrary's, regenerated with an added f projector that was set by agreement with VASP.", "Tm's empty 4f level may really lie below the conduction band, and narrow the gap.", "The gap in r²SCAN is typically 20 to 30% too narrow, by our tests.", "With spin–orbit coupling a gap in r²SCAN is usually too narrow, so it needn't be nearer the real one than the gap without.", "The ground state's values with spin–orbit coupling are our DFT code's without it, plus the changes that VASP finds in r²SCAN, since our DFT code can't add it with our PAW files that hold 4f electrons in the core."], "caution": "Some of these results are doubtful; see the notes after them.", "values": {"conductivity_W_per_m_K": 5.2, "conductivity_by_axis_W_per_m_K": {"a": 7.2, "b": 7.2, "c": 1.3}, "isotopically_pure_conductivity_W_per_m_K": 5.2, "conductivity_in_100_nm_grains_W_per_m_K": 4.0, "conductivity_by_axis_within_one_100_nm_grain_W_per_m_K": {"a": 5.5, "b": 5.5, "c": 0.8}, "frequency_below_which_heat_is_carried_in_100_nm_grains_cm-1": {"50%": 73, "90%": 312}, "percent_of_heat_by_the_lowest_three_branches_in_100_nm_grains": 46, "lattice_thermal_diffusivity_mm2_per_s": 2.7, "isochoric_heat_capacity_MJ_per_m3_K": 1.96, "heat_carriers": {"median_free_path_nm": 18, "median_speed_km_per_s": 1.9, "median_lifetime_ps": 10, "percent_of_heat_capacity_that_carries_half_the_heat": 3.9}, "heat_carriers_along_the_best_direction": {"median_speed_km_per_s": 1.7, "median_lifetime_ps": 9.5, "percent_of_heat_capacity_that_carries_half_the_heat": 2.6}, "heat_carriers_along_the_worst_direction": {"median_speed_km_per_s": 1.6, "median_lifetime_ps": 38, "percent_of_heat_capacity_that_carries_half_the_heat": 0.12}, "frequency_below_which_heat_is_carried_cm-1": {"50%": 61, "90%": 285}, "percent_of_heat_by_frequency_cm-1": {"0 to 50": 41, "50 to 100": 39, "100 to 150": 6, "150 to 200": 1, "200 to 250": 1, "250 to 300": 3, "300 to 350": 4, "over 350": 4}, "percent_of_heat_by_branch": {"1": 14, "2": 24, "3": 19, "4": 7, "5": 6, "6": 5, "7 to 24": 26}, "modes_that_carry_the_most_heat": [{"branch": 2, "at": "q = (1/15, 0, 0)", "equivalent_wavevectors": 4, "frequency_cm-1": 17, "speed_km_per_s": 2.9, "lifetime_ps": 120, "percent_of_heat": 3.4}, {"branch": 3, "at": "q = (1/15, 0, 0)", "equivalent_wavevectors": 4, "frequency_cm-1": 25, "speed_km_per_s": 4.3, "lifetime_ps": 52, "percent_of_heat": 3.2}, {"branch": 1, "at": "q = (1/15, 0, 1/5)", "equivalent_wavevectors": 8, "frequency_cm-1": 19, "speed_km_per_s": 2.0, "lifetime_ps": 88, "percent_of_heat": 2.4}, {"branch": 3, "at": "q = (1/15, 1/15, 0)", "equivalent_wavevectors": 4, "frequency_cm-1": 38, "speed_km_per_s": 4.2, "lifetime_ps": 31, "percent_of_heat": 1.7}, {"branch": 2, "at": "q = (1/15, 1/15, 0)", "equivalent_wavevectors": 4, "frequency_cm-1": 18, "speed_km_per_s": 2.2, "lifetime_ps": 120, "percent_of_heat": 1.7}, {"branch": 2, "at": "q = (1/15, 0, 1/5)", "equivalent_wavevectors": 8, "frequency_cm-1": 21, "speed_km_per_s": 2.5, "lifetime_ps": 38, "percent_of_heat": 1.6}, {"branch": 3, "at": "q = (1/15, 0, 1/5)", "equivalent_wavevectors": 8, "frequency_cm-1": 30, "speed_km_per_s": 3.4, "lifetime_ps": 20, "percent_of_heat": 1.6}, {"branch": 2, "at": "q = (2/15, 1/15, 1/5)", "equivalent_wavevectors": 16, "frequency_cm-1": 33, "speed_km_per_s": 2.4, "lifetime_ps": 28, "percent_of_heat": 1.5}], "heat_capacity_weighted_anharmonic_linewidth_percent_of_frequency": 3.2, "cubic_forces_at_classical_thermal_displacements_percent_of_harmonic": 15, "four_phonon_percent_of_heat_carrying_phonons_scattering": 10, "tunnelling_percent_of_conductivity": 4}, "structure": {"cell": {"a": 3.879, "c": 9.663}, "sites": [["Tm", "1a", 0, 0, 0], ["Bi", "2h", 0.5, 0.5, 0.2527], ["O", "4i", 0, 0.5, 0.1383], ["I", "1b", 0, 0, 0.5]], "relaxed_in": "r²SCAN", "starting_structure": "a measured one from the Crystallography Open Database"}, "ground_state": {"method": "r²SCAN", "program": "our DFT code", "energy_above_hull_meV_per_atom": 0, "magnetic_order_without_4f_moments": "none"}, "notes_on_the_results": {"notes": ["The conductivity would be 14% higher without four-phonon scattering, and 1% lower in the relaxation-time approximation.", "Our own correction for the longest sound waves, which phono3py's mesh samples poorly, gives 7% of the conductivity.", "The grains' walls are taken to scatter every phonon. The conductivity in grains includes 0.23 W/(m K) of tunnelling, which was calculated again with the walls' scattering added to the modes' widths. The values by axis within one grain include tunnelling.", "Tunnelling isn't calculated again for the mean values without four-phonon scattering and with one isotope of each element, but is held at 0.23 W/(m K).", "By the fitted force constants, the lowest optical mode at Γ is 58 cm⁻¹, moving the atoms mostly perpendicular to c, with 95% of its kinetic energy on Bi; and the lowest mode of the waves that double the cell, at Z, is 24 cm⁻¹, moving the atoms mostly perpendicular to c, with 66% of its kinetic energy on Bi and 26% on Tm. Under 40 cm⁻¹ the fit can be off by tens of cm⁻¹, and can hide a weak instability. A mode can be low because its atoms are heavy, so these shares needn't show which atom is held most loosely.", "A separate calculation of its harmonic spectrum, by frozen waves, found no imaginary mode at its own wavevectors.", "The remaining notes are on the crystal's structure and ground state.", "The ground state's band edges weren't searched for again with spin–orbit coupling, so its gap with that may be too wide."]}, "run_times": {"this_property": ["Drawing of randomly displaced supercells: 1 s on 4 vCPUs (AMD EPYC).", "Our DFT code, r²SCAN single point, 64 runs: from 13 s (24 atoms, 12 k-points) to 43 s (32 atoms, 15 k-points) on 4 vCPUs (AMD EPYC), summing to 30 min.", "Our DFT code, r²SCAN single point, 30 runs: from 11 s (24 atoms, 45 k-points) to 28 s (40 atoms, 3×3×3 k-mesh) on 16 vCPUs (AMD EPYC), summing to 7.5 min.", "Our DFT code, r²SCAN DFPT permittivity and Born charges with their ground state (8 atoms, 100 k-points, 400-point k-mesh for the field's response in a reduced basis, 1,176-point k-mesh for the sum of the electric susceptibility): 2.3 min on 4 vCPUs (AMD EPYC).", "phono3py and FourPhonon, phonon Boltzmann transport with three-phonon scattering and randomly sampled four-phonon processes, after a fit of force constants to given forces (8 atoms, 1,125 three-phonon q-points): 1.9 min on 16 vCPUs (Intel Xeon).", "Together these used 4.7 vCPU-hours."]}}